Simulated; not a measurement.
{"formula": "NaLi3Zr2S6", "space_group": "C2/m", "property": "band gap", "method": {"name": "HSE06, without phonons or spin–orbit coupling, but for the values that name the coupling", "program": "dft", "known_error": "In our tests on 150 semiconductors to which it gave 1 to 4 eV, HSE06 missed the measured gap by 0.3 eV on average, and was up to about 1 eV too narrow in ionic ones."}, "notes": ["HSE06's band edges were sought on its k-mesh, at points where the ground state's bands lie at or near their edges, and where its own levels pointed to a narrower gap. So a place that symmetry doesn't fix is usually taken from those bands, and is only rough.", "Coordinates of k are in the reciprocal axes of the conventional cell."], "values": {"band_gap_eV": 2.08, "gap_type": "indirect", "valence_top_at": "near k = (0.73, 0.06, 0.41)", "conduction_bottom_at": "zone-boundary point k = (1, 0, 0)", "least_direct_gap_eV": 2.2, "least_direct_gap_at": "Γ", "band_gap_with_spin_orbit_eV": 2.08}, "structure": {"cell": {"a": 16.221, "b": 3.728, "c": 7.66, "beta": 102.41}, "sites": [["Na", "2a", 0, 0, 0], ["Li", "2c", 0, 0, 0.5], ["Li", "4i", 0.3392, 0, 0.1697], ["Zr", "4i", 0.3443, 0, 0.6728], ["S", "4i", 0.1707, 0, 0.5721], ["S", "4i", 0.1763, 0, 0.1089], ["S", "4i", 0.4954, 0, 0.7317]], "relaxed_in": "r²SCAN", "starting_structure": "a calculated one from the Alexandria database"}, "ground_state": {"method": "r²SCAN", "program": "dft", "energy_above_hull_meV_per_atom": 42, "band_gap_eV": 1.55, "magnetic_order": "none"}, "notes_on_the_results": {"notes": ["Spin–orbit coupling doesn't change the gap in r²SCAN on this structure, and so is taken not to change HSE06's."]}, "run_times": {"this_property": ["HSE06 single point with band energies (12 atoms, 36 k-points, bands at 4 k-points): 22 s on 16 vCPUs (Intel Xeon).", "r²SCAN+SOC single point with band energies (12 atoms, 36 k-points, with a search for the band edges over many further k-points): 7 s on 16 vCPUs (Intel Xeon).", "Together these used 7.7 vCPU-minutes.", "Of these, the runs added for a study of the band edges with spin–orbit coupling (methods run: r²SCAN+SOC) used 1.9 vCPU-minutes.", "A calculation may also rest on runs that weren't added for it."]}}